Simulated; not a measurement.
{"formula": "BiCoTeO6", "space_group": "P-31c", "property": "Bader charges", "method": {"name": "r²SCAN+U (U = 2.3 eV on Co), with Bader's analysis of the density", "program": "our DFT code", "known_error": "In our tests on over 100 crystals, our DFT code's and VASP's mean charges of an element differed by 0.01 e in the median, and by about 0.3 e at most, in perchlorates, where our DFT code's match a calculation with all the electrons."}, "notes": ["A Bader charge is not an oxidation state: in a salt it's usually smaller, and in an alloy it also counts how the atoms share the space.", "Our own script averages the atoms' charges, and gives any maximum of the density on a bond between two like atoms of a non-metal or metalloid to those atoms.", "The values leave out spin–orbit coupling.", "The remaining notes are on the crystal's structure and ground state.", "In a compound of low-spin Fe, Co or Ni without moments, the gap in r²SCAN+U can be too wide as well as too narrow.", "With spin–orbit coupling a gap in r²SCAN+U is usually too narrow, so it needn't be nearer the real one than the gap without."], "structure": {"cell": {"a": 5.06, "c": 10.075}, "sites": [["Bi", "2b", 0, 0, 0], ["Co", "2c", "1/3", "2/3", 0.25], ["Te", "2d", "2/3", "1/3", 0.25], ["O", "12i", 0.0029, 0.3726, 0.1442]], "relaxed_in": "r²SCAN+U (U = 2.3 eV on Co)", "starting_structure": "a calculated one from the Alexandria database"}, "values": {"mean_charges_e": {"Bi": 2.14, "Co": 1.54, "Te": 3.4, "O": -1.18}, "mean_basin_volumes_Å3": {"Bi": 17.6, "Co": 7.2, "Te": 8.6, "O": 13.0}}, "ground_state": {"method": "r²SCAN+U", "program": "our DFT code", "energy_above_hull_meV_per_atom": 0, "magnetic_order": "none"}, "run_times": {"this_property": ["Our DFT code, r²SCAN+U single point with Bader charges (18 atoms, 256 k-points): 35 s on 4 vCPUs (AMD EPYC)."]}}